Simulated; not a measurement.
{"formula": "Ta4InGeC2", "space_group": "P-6m2", "property": "relaxed structure and formation energy", "method": {"name": "r²SCAN", "program": "dft", "known_error": "On alloys and other crystals with few anions or none in our tests, it missed measured formation enthalpies by 0.05 eV per atom and volumes by 1.5% on average. Its competing phases and elements may have used any of our builds. Put on one zero, their energies agreed within 0.13 meV per atom in nine of ten, but about one magnetic run in fifty ended in another state."}, "notes": ["A learned potential took the relaxation's first steps, and DFT finished it. No distortion of lower symmetry was looked for, except any that an order of spins or orbitals brings, so the crystal may be unstable against one.", "The values with spin–orbit coupling rest on a further run, with no atom moved. All the others leave it out.", "The hull is built from a list of measured and predicted phases of these elements, in the same method. Most of those were relaxed by a learned potential and then loosely by DFT, which in a few left the potential's cell as it was.", "In our tests the cohesive energies of 22 transition metals missed by 0.4 eV per atom on average, and a compound carries its elements' errors in proportion.", "The states at the Fermi level are averaged over about 0.1 eV.", "A label such as Ta1 counts that element's sites, in the structure's order.", "Our list of phases has no other structure of this formula, so none was compared."], "structure": {"cell": {"a": 3.202, "c": 13.373}, "sites": [["Ta", "2g", 0, 0, 0.3539], ["Ta", "2h", "1/3", "2/3", 0.1779], ["In", "1a", 0, 0, 0], ["Ge", "1d", "1/3", "2/3", 0.5], ["C", "2i", "2/3", "1/3", 0.2649]], "relaxed_in": "r²SCAN", "before_relaxation": {"source": "a calculated one from the Open Quantum Materials Database", "space_group": "P-6m2", "cell": {"a": 3.202, "c": 13.563}, "sites": [["Ta", "2g", 0, 0, 0.3518], ["Ta", "2h", "1/3", "2/3", 0.1764], ["In", "1a", 0, 0, 0], ["Ge", "1d", "1/3", "2/3", 0.5], ["C", "2i", "2/3", "1/3", 0.263]]}}, "values": {"formation_energy_eV_per_atom": -0.49, "energy_above_hull_meV_per_atom": 46, "cohesive_energy_eV_per_atom": 7.16, "band_gap_eV": 0.0, "states_at_fermi_level_per_eV_per_atom": 0.36, "unenhanced_sommerfeld_coefficient_mJ_per_K2_per_mol_of_atoms": 0.85, "density_g_per_cm3": 13.08, "volume_Å3_per_atom": 14.85, "magnetic_order": "none", "formation_energy_with_spin_orbit_eV_per_atom": -0.494, "band_gap_with_spin_orbit_eV": 0.0, "states_at_fermi_level_with_spin_orbit_per_eV_per_atom": 0.36, "dimensions_of_bonding": 3, "is_polar": false, "nearest_neighbours_Å": {"Ta–C": 2.18, "Ta–Ge": 2.69, "Ta–In": 3.01}, "neighbours": {"Ta1": "3 C at 2.20 Å, 3 Ge at 2.69 Å and 9 Ta (3 at 2.99 and 6 at 3.20 Å)", "Ta2": "3 C at 2.18 Å, 9 Ta (3 at 2.99 and 6 at 3.20 Å) and 3 In at 3.01 Å", "In": "6 Ta at 3.01 Å and 6 In at 3.20 Å [anticuboctahedron]", "Ge": "6 Ta at 2.69 Å [trigonal prism]", "C": "6 Ta (3 at 2.18 and 3 at 2.20 Å) [CTa₆ octahedron, angles 86 to 94°]"}, "shortest_distances_of_other_pairs_Å": {"Ge–Ge": 3.2}, "lowest_mixture_of_other_formulas": [{"formula": "Ta6C5", "space_group": "P3_112", "share_of_atoms": 0.412, "formation_energy_eV_per_atom": -0.718, "structure_is_by_analogy": true}, {"formula": "Ta3GeC", "space_group": "Cmcm", "share_of_atoms": 0.25, "formation_energy_eV_per_atom": -0.569, "structure_is_by_analogy": true}, {"formula": "Ta10Ge6C", "space_group": "P-31m", "share_of_atoms": 0.212, "formation_energy_eV_per_atom": -0.458, "structure_is_by_analogy": true}, {"formula": "In", "share_of_atoms": 0.125}], "energy_above_that_mixture_meV_per_atom": 46}, "notes_on_the_results": {"notes": ["Through its 3 C, each Ta shares edges with 3 Ta, and corners with 9 Ta (Ta–C–Ta 93 to 179°). That count leaves out In and Ge.", "The formation energy is relative to bcc Ta, tetragonal In, diamond Ge and graphite.", "No lower state came from starting with parallel spins."]}, "run_times": {"relaxation_and_ground_state": ["The learned potential PET-MAD, first guess at the structure, which DFT may not use (8 atoms): 14 s on 4 vCPUs (AMD EPYC).", "r²SCAN single point, 5 runs (8 atoms): from 6 s (363 k-points, light settings) to 22 s (900 k-points) on 4 vCPUs (AMD EPYC), summing to 60 s.", "r²SCAN relaxation (8 atoms, 432 k-points, 5 steps): 15 s on 4 vCPUs (AMD EPYC).", "r²SCAN relaxation (8 atoms, 900 k-points, 4 steps): 8 s on 16 vCPUs (AMD EPYC).", "r²SCAN single point with band energies (8 atoms, 432 k-points, bands at 150 k-points): 30 s on 4 vCPUs (AMD EPYC).", "r²SCAN single point with density of states (8 atoms, 243 k-points, 1,944-point k-mesh for the density of states): 16 s on 4 vCPUs (AMD EPYC).", "r²SCAN+SOC single point with density of states (8 atoms, 243 k-points, 1,944-point k-mesh for the density of states): 18 s on 16 vCPUs (AMD EPYC).", "Together these used 16 vCPU-minutes."]}}